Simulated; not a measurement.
{"material": "amorphous Si₇₅B₁₃Al₁₂ oxynitride with 16% N", "family": "silicate glasses and oxynitrides", "design": {"base": "Si", "second": "Al", "second_percent": 12, "third": "B", "third_percent": 13, "fourth": null, "fourth_percent": 0, "nitrogen": 16}, "nominal_atomic_percent": {"Al": 4.39, "B": 4.75, "N": 10.15, "O": 53.3, "Si": 27.41}, "method": "One cell of this glass, which learned potentials quenched from the melt and DFT then relaxed. One cell's values scatter about the glass's. Springs kept the hot anions from pairing. So fast a quench leaves more disorder than a real glass has, and the composition may really crystallise or unmix. VASP then calculated the cells in r²SCAN+rVV10 at one k-point, without spin. A cell counts as relaxed if no force is over 0.15 eV/Å. A learned potential proposes how the ions follow a strain or a field, and directions in which it slides are pinned. That can leave one cell's modulus a fifth too high. The moduli are Voigt's averages, an upper bound. Neighbours are counted within 1.32 times the cation's usual distance to its three nearest anions, and their means are over the cations. The mean bond length averages each kind of bond's median. The formation energy is from the elements' crystals and molecules, whose runs had their own cutoff and k-meshes, with no correction. The electrons' responses are plain r²SCAN's. The spectrum is of independent electrons on a finer mesh, with the empty bands raised by HSE06's shift. Tauc's line is fitted where α is 30,000 to 200,000 per cm, and no gap is given where it ends well below the cells' lowest transitions. The index is at 633 nm, from ε∞ in a finite field, with that spectrum's dispersion.", "check_against_measurements": {"summary": "Against measurements on dense films and bulk glasses of oxides and oxynitrides, this method's mean error, and its root-mean-square error in a change, were: density 1% low and 5% (45 cases); Young's modulus 18% low and 21% (29 cases); index 1% high and 3% (34 cases); dielectric constant κ 3% low and 37% (76 cases); Tauc gap 13% low and 23% (31 cases, and 1 with no value). Over amorphous materials of all sorts, they were 1% high and 2% for 50 bond lengths, and 1% high and 13% for 53 coordination numbers. No formation energy or thermal conductivity was compared.", "properties": {"density": {"bar": "met", "least_change_taken_as_resolved": "12%"}, "Young's modulus": {"bar": "missed, with an error in a change of 21% (23% among films), against a bar of 11% and 64% for predicting no change", "least_change_taken_as_resolved": "26%"}, "refractive index": {"bar": "missed, with an error in a change of 4.1% among films, against a bar of 3.5% and 19% for predicting no change", "least_change_taken_as_resolved": "7%"}, "dielectric constant κ": {"bar": "missed, with an error in a change of 37% (45% among films), against a bar of 15% and 90% for predicting no change", "least_change_taken_as_resolved": "57%"}, "Tauc gap": {"bar": "missed, with an error in a change of 23%, against a bar of 9% and 39% for predicting no change", "least_change_taken_as_resolved": "26%"}, "mean bond length": {"bar": "missed, with an error in a change of 2.7% among films, against a bar of 2% and 22% for predicting no change", "least_change_taken_as_resolved": "4%"}, "mean coordination number": {"bar": "missed, with an error in a change of 13% (15% among films), against a bar of 10% and 69% for predicting no change", "least_change_taken_as_resolved": "17%"}}}, "caution": "Some of these results are doubtful; see the notes after them.", "atoms_in_the_cell": {"Al": 4, "B": 5, "N": 11, "O": 53, "Si": 28}, "density_g_per_cm3": 2.215, "youngs_modulus_gpa": 65.598, "mean_coordination": 3.811, "mean_bond_length_angstrom": 1.632, "formation_energy_ev_per_atom": -2.516, "static_dielectric_constant": 4.143, "refractive_index": 1.532, "tauc_gap_ev": 5.901, "bulk_modulus_gpa": 45.594, "shear_modulus_gpa": 26.027, "electronic_dielectric_constant": 2.313, "hse06_gap_between_levels_at_gamma_ev": 5.013, "failures": [], "structure_from_the_learned_potential": {"cubic_cell_side_angstrom": 11.365, "positions_angstrom": {"Al": [[2.507, 9.6, 3.521], [5.337, 10.668, 8.072], [4.046, 3.601, 10.985], [1.459, 3.035, 1.598]], "B": [[9.255, 1.836, 6.125], [2.575, 3.632, 3.407], [8.334, 4.854, 2.163], [1.82, 9.03, 5.975], [7.866, 0.153, 7.611]], "N": [[8.327, 10.273, 8.307], [9.294, 5.481, 5.973], [0.003, 2.877, 0.314], [7.026, 6.538, 6.996], [8.75, 0.961, 6.88], [2.623, 2.262, 2.86], [5.341, 7.737, 11.07], [8.596, 6.001, 3.056], [2.31, 9.155, 7.19], [6.914, 5.459, 10.544], [1.638, 2.544, 8.787]], "O": [[9.354, 7.711, 7.65], [3.695, 0.168, 8.148], [9.068, 1.532, 0.561], [10.743, 9.264, 9.064], [1.861, 9.73, 1.932], [6.887, 4.121, 8.236], [10.269, 9.687, 6.457], [5.76, 9.823, 3.691], [9.783, 2.76, 5.364], [3.998, 3.961, 9.333], [5.881, 10.172, 9.85], [5.834, 10.024, 1.072], [1.767, 4.421, 2.633], [8.246, 10.579, 10.996], [7.828, 8.797, 5.709], [9.002, 5.458, 8.682], [4.627, 1.884, 4.665], [7.505, 11.333, 2.592], [6.1, 7.336, 2.778], [3.248, 6.388, 9.867], [4.549, 5.256, 0.495], [8.282, 8.77, 2.773], [7.846, 7.236, 0.823], [2.848, 7.452, 0.797], [10.859, 4.975, 4.256], [4.73, 5.862, 7.744], [5.729, 9.133, 7.377], [5.63, 3.098, 0.118], [2.224, 5.162, 7.741], [5.534, 4.138, 5.975], [3.051, 11.149, 4.063], [6.992, 4.687, 1.82], [9.434, 10.398, 4.252], [3.496, 2.697, 6.841], [4.888, 0.68, 2.412], [6.547, 0.471, 7.748], [3.504, 9.737, 11.138], [9.998, 7.73, 4.614], [5.434, 7.72, 5.243], [2.407, 3.152, 11.364], [0.969, 8.965, 11.024], [0.133, 3.957, 6.833], [9.271, 4.037, 1.598], [0.45, 4.477, 9.575], [1.506, 10.812, 9.262], [3.243, 4.081, 4.545], [1.41, 8.955, 4.78], [10.83, 11.249, 10.758], [7.646, 8.203, 9.852], [1.7, 0.591, 6.935], [9.844, 10.64, 1.688], [3.674, 8.322, 3.368], [8.804, 3.522, 10.361]], "Si": [[3.967, 6.734, 11.268], [4.27, 3.226, 5.48], [9.646, 3.029, 0.341], [10.43, 4.252, 5.671], [6.054, 5.117, 7.191], [0.324, 10.069, 10.061], [9.502, 0.009, 0.299], [2.651, 1.667, 7.701], [6.488, 8.096, 6.398], [1.083, 4.091, 8.112], [6.946, 7.146, 10.862], [2.203, 10.657, 7.818], [9.68, 6.153, 4.388], [5.957, 10.858, 2.469], [2.268, 8.974, 0.613], [7.673, 7.338, 2.418], [5.076, 9.432, 11.172], [5.192, 8.289, 3.76], [3.717, 1.124, 3.495], [7.58, 9.823, 9.75], [9.367, 9.111, 5.229], [8.686, 6.301, 7.324], [1.037, 3.136, 10.35], [9.67, 9.267, 7.889], [7.916, 4.554, 9.455], [3.543, 5.346, 8.662], [6.162, 4.575, 0.455], [8.745, 10.313, 2.81]]}}, "structure_relaxed_by_dft": {"cubic_cell_side_angstrom": 11.349, "positions_angstrom": {"Al": [[2.497, 9.59, 3.527], [5.333, 10.666, 8.062], [4.037, 3.587, 10.971], [1.45, 3.017, 1.592]], "B": [[9.241, 1.83, 6.089], [2.565, 3.64, 3.386], [8.335, 4.847, 2.166], [1.816, 9.002, 5.967], [7.863, 0.162, 7.595]], "N": [[8.325, 10.264, 8.295], [9.294, 5.479, 5.96], [0.002, 2.853, 0.316], [7.02, 6.53, 6.995], [8.75, 0.95, 6.85], [2.609, 2.259, 2.856], [5.332, 7.721, 11.055], [8.599, 6.0, 3.047], [2.314, 9.141, 7.175], [6.899, 5.447, 10.527], [1.643, 2.542, 8.774]], "O": [[9.347, 7.699, 7.643], [3.69, 0.178, 8.139], [9.038, 1.524, 0.559], [10.737, 9.238, 9.058], [1.87, 9.744, 1.934], [6.875, 4.109, 8.224], [10.275, 9.669, 6.453], [5.752, 9.809, 3.7], [9.772, 2.761, 5.328], [3.997, 3.961, 9.321], [5.871, 10.147, 9.834], [5.83, 10.002, 1.078], [1.764, 4.427, 2.596], [8.23, 10.542, 10.991], [7.822, 8.78, 5.699], [8.995, 5.439, 8.666], [4.624, 1.891, 4.647], [7.493, 11.328, 2.592], [6.093, 7.328, 2.774], [3.227, 6.381, 9.863], [4.537, 5.248, 0.502], [8.272, 8.766, 2.767], [7.841, 7.232, 0.817], [2.84, 7.447, 0.81], [10.861, 4.971, 4.245], [4.721, 5.864, 7.735], [5.722, 9.133, 7.365], [5.618, 3.089, 0.129], [2.212, 5.162, 7.734], [5.523, 4.138, 5.965], [3.051, 11.13, 4.088], [6.99, 4.692, 1.818], [9.418, 10.396, 4.257], [3.471, 2.7, 6.813], [4.865, 0.668, 2.405], [6.543, 0.482, 7.753], [3.499, 9.729, 11.122], [10.0, 7.727, 4.6], [5.421, 7.698, 5.242], [2.402, 3.135, 11.349], [0.965, 8.959, 11.021], [0.127, 3.947, 6.825], [9.261, 4.013, 1.611], [0.44, 4.464, 9.569], [1.508, 10.795, 9.252], [3.239, 4.088, 4.524], [1.398, 8.937, 4.771], [10.807, 11.239, 10.734], [7.636, 8.185, 9.823], [1.696, 0.586, 6.914], [9.839, 10.63, 1.691], [3.663, 8.313, 3.363], [8.785, 3.513, 10.356]], "Si": [[3.956, 6.726, 11.261], [4.261, 3.234, 5.462], [9.63, 3.018, 0.347], [10.418, 4.242, 5.654], [6.046, 5.111, 7.183], [0.323, 10.056, 10.05], [9.481, 0.004, 0.297], [2.646, 1.664, 7.688], [6.481, 8.084, 6.394], [1.076, 4.087, 8.104], [6.941, 7.132, 10.841], [2.195, 10.638, 7.804], [9.682, 6.151, 4.377], [5.948, 10.841, 2.472], [2.266, 8.971, 0.621], [7.668, 7.331, 2.412], [5.072, 9.416, 11.158], [5.183, 8.272, 3.76], [3.703, 1.121, 3.495], [7.572, 9.806, 9.728], [9.362, 9.102, 5.227], [8.682, 6.292, 7.314], [1.031, 3.116, 10.336], [9.664, 9.254, 7.883], [7.906, 4.544, 9.443], [3.534, 5.346, 8.652], [6.154, 4.566, 0.459], [8.737, 10.307, 2.812]]}}, "notes_on_the_results": {"known_limit": "Over the 6 cells of amorphous Si₇₅B₁₃Al₁₂ oxynitride with 16% N, 2 of the 28 B atoms have only two neighbours. The learned potential's fast quench often leaves such atoms, so boron's coordination here, and the properties that depend on it, needn't be a real glass's."}, "run_times": ["melt and quench on the learned potential PET-MAD-S 1.6 (with VASP's single points, to correct its pressure), 6 runs (99 to 101 atoms): 3,178 to 6,592 s each on 4 vCPUs (AMD EPYC, Intel Xeon).", "r²SCAN+rVV10 relaxation in VASP, 6 runs (99 to 101 atoms): 272 to 423 s each on 16 vCPUs (AMD EPYC, Intel Xeon).", "r²SCAN response to a field in VASP, 4 runs (99 to 101 atoms): 1,083 to 1,813 s each on 16 vCPUs (AMD EPYC).", "r²SCAN response to a field in VASP (again, by damped steps, as the Born charges had missed their sum rule), 3 runs (99 to 101 atoms): 1,063 to 1,658 s each on 16 vCPUs (AMD EPYC, Intel Xeon).", "r²SCAN+rVV10 force constants in VASP, 4 runs (99 to 101 atoms): 522 to 909 s each on 16 vCPUs (AMD EPYC, Intel Xeon).", "r²SCAN+rVV10 elastic constants in VASP, 6 runs (99 to 101 atoms): 687 to 1,171 s each on 16 vCPUs (AMD EPYC, Intel Xeon).", "HSE06 levels in VASP, 4 runs (99 to 101 atoms): 132 to 176 s each on 16 vCPUs (AMD EPYC, Intel Xeon).", "r²SCAN optical spectrum in VASP, 4 runs (99 to 101 atoms): 367 to 577 s each on 16 vCPUs (AMD EPYC, Intel Xeon)."]}